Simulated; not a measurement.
{"formula": "ZrTi3Si4", "space_group": "Pm", "property": "relaxed structure and formation energy", "method": {"name": "r²SCAN", "program": "dft", "known_error": "On alloys and other crystals with few anions or none in our tests, it missed measured formation enthalpies by 0.05 eV per atom and volumes by 1.5% on average. Its competing phases and elements may have used any of our builds. Put on one zero, their energies agreed within 0.13 meV per atom in nine of ten, but about one magnetic run in fifty ended in another state."}, "notes": ["A learned potential took the relaxation's first steps, and DFT finished it. No distortion of lower symmetry was looked for, except any that an order of spins or orbitals brings, so the crystal may be unstable against one.", "The hull is built from a list of measured and predicted phases of these elements, in the same method. Most of those were relaxed by a learned potential and then loosely by DFT, which in a few left the potential's cell as it was.", "In our tests the cohesive energies of 22 transition metals missed by 0.4 eV per atom on average, and a compound carries its elements' errors in proportion.", "The states at the Fermi level are averaged over about 0.1 eV.", "A label such as Ti1 counts that element's sites, in the structure's order.", "The formation energy is relative to ω-Zr (lower in r²SCAN than its usual form), ω-Ti (lower in r²SCAN than its usual form) and diamond Si.", "Our list of phases has no other structure of this formula, so none was compared."], "values": {"formation_energy_eV_per_atom": -0.816, "energy_above_hull_meV_per_atom": 26, "cohesive_energy_eV_per_atom": 5.62, "band_gap_eV": 0.0, "states_at_fermi_level_per_eV_per_atom": 0.25, "unenhanced_sommerfeld_coefficient_mJ_per_K2_per_mol_of_atoms": 0.58, "density_g_per_cm3": 4.64, "volume_Å3_per_atom": 15.53, "magnetic_order": "none", "dimensions_of_bonding": 3, "is_polar": true, "nearest_neighbours_Å": {"Si–Si": 2.4, "Ti–Si": 2.57, "Zr–Si": 2.63}, "neighbours": {"Zr": "7 Si at 2.63 to 2.86 Å and 8 Ti at 3.25 to 3.57 Å", "Ti1": "7 Si at 2.57 to 2.77 Å, 6 Ti (2 at 3.24, 2 at 3.27 and 2 at 3.30 Å) and 2 Zr at 3.53 and 3.57 Å", "Ti2": "7 Si at 2.62 to 2.85 Å, 2 Ti at 3.24 Å and 4 Zr (2 at 3.27 and 2 at 3.31 Å)", "Ti3": "7 Si at 2.59 to 2.74 Å, 2 Zr at 3.25 Å and 4 Ti (2 at 3.27 and 2 at 3.30 Å)", "Si1, Si3 and Si4": "2 Si at 2.40 to 2.42 Å, 5 Ti at 2.57 to 2.85 Å and 2 Zr at 2.63 to 2.77 Å", "Si2": "2 Si at 2.42 Å, 6 Ti at 2.58 to 2.77 Å and 1 Zr at 2.86 Å"}, "shortest_distances_of_other_pairs_Å": {"Zr–Zr": 3.67}, "lowest_mixture_of_other_formulas": [{"formula": "TiSi", "space_group": "Pnma", "share_of_atoms": 0.75, "formation_energy_eV_per_atom": -0.796, "structure_is_from": "the Materials Project"}, {"formula": "ZrSi", "space_group": "Cmcm", "share_of_atoms": 0.25, "formation_energy_eV_per_atom": -0.98, "structure_is_from": "the Materials Project"}], "energy_above_that_mixture_meV_per_atom": 26}, "structure": {"cell": {"a": 5.083, "b": 3.675, "c": 6.65, "beta": 90.65}, "sites": [["Zr", "1a", 0, 0, 0], ["Ti", "1a", 0.2439, 0, 0.499], ["Ti", "1b", 0.4964, 0.5, 0.1486], ["Ti", "1b", 0.7426, 0.5, 0.6462], ["Si", "1a", 0.5124, 0, 0.8619], ["Si", "1a", 0.722, 0, 0.372], ["Si", "1b", 0.0134, 0.5, 0.2929], ["Si", "1b", 0.2332, 0.5, 0.7679]], "relaxed_in": "r²SCAN", "before_relaxation": {"source": "a calculated one from the Open Quantum Materials Database", "space_group": "Pm", "cell": {"a": 5.094, "b": 3.684, "c": 6.667, "beta": 90.66}, "sites": [["Zr", "1a", 0, 0, 0], ["Ti", "1a", 0.2441, 0, 0.4989], ["Ti", "1b", 0.4966, 0.5, 0.1484], ["Ti", "1b", 0.7423, 0.5, 0.6463], ["Si", "1a", 0.513, 0, 0.862], ["Si", "1a", 0.7206, 0, 0.3719], ["Si", "1b", 0.0154, 0.5, 0.2932], ["Si", "1b", 0.2318, 0.5, 0.7672]]}}, "notes_on_the_results": {"notes": ["The relaxed crystal is itself among the listed phases, one from OQMD.", "No lower state came from starting with parallel spins.", "It has no gap, as the valence and conduction bands overlap, by at least 0.45 eV."]}, "run_times": {"relaxation_and_ground_state": ["The learned potential PET-MAD, first guess at the structure, which DFT may not use (8 atoms): 13 s on 4 vCPUs (AMD EPYC).", "r²SCAN single point, 4 runs (8 atoms): from 13 s (280 k-points, light settings) to 23 s (280 k-points, spin-polarised, light settings) on 4 vCPUs (AMD EPYC), summing to 72 s.", "r²SCAN single point (8 atoms, 700 k-points): 12 s on 16 vCPUs (AMD EPYC).", "r²SCAN relaxation, 2 runs (8 atoms): 13 s (320 k-points, 5 steps) and 19 s (700 k-points, 4 steps) on 16 vCPUs (AMD EPYC).", "r²SCAN single point with band energies, 2 runs (8 atoms, 336 k-points): 13 s (bands at 484 k-points) and 29 s (bands at 1,647 k-points) on 16 vCPUs (AMD EPYC).", "r²SCAN single point with band energies, 2 runs (8 atoms, 336 k-points): 17 s (bands at 30 k-points) and 25 s (bands at 83 k-points) on 4 vCPUs (AMD EPYC).", "Together these used 31 vCPU-minutes."]}}